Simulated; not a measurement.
{"formula": "Ta2O5", "space_group": "Pbam", "property": "band gap", "method": {"name": "HSE06, without phonons or spin–orbit coupling, but for the values that name the coupling", "program": "dft"}, "notes": ["The change that spin–orbit coupling makes to the gap is from HSE06 made self-consistent with it.", "Coordinates of k are in the reciprocal axes of the conventional cell."], "caution": "The crystal's structure or ground state is in some doubt; see the notes after the results.", "structure": {"cell": {"a": 5.604, "b": 12.122, "c": 3.564}, "sites": [["Ta", "4g", 0.1473, 0.1424, 0], ["O", "2a", 0, 0, 0], ["O", "4g", 0.1173, 0.7718, 0], ["O", "4h", 0.2363, 0.6179, 0.5]], "relaxed_in": "r²SCAN", "starting_structure": "a calculated one from the Alexandria database"}, "values": {"band_gap_eV": 4.59, "gap_type": "direct", "valence_top_at": "zone-boundary point k = (0, 0, 0.5)", "conduction_bottom_at": "zone-boundary point k = (0, 0, 0.5)", "least_direct_gap_eV": 4.59, "band_gap_with_spin_orbit_eV": 4.56, "least_direct_gap_with_spin_orbit_eV": 4.56}, "measured": ["Measured on Ta2O5 (phase not stated): band gap 4.2 eV (300 K).", "Measured on Ta2O5 (Amm2): band gap 4.0 eV (powder, diffuse reflectance).", "Measured on Ta2O5 (phase not stated): band gap 3.9 eV.", "Measured on Ta2O5 (phase not stated): band gap 4.0 eV."], "ground_state": {"method": "r²SCAN", "program": "dft", "energy_above_hull_meV_per_atom": 114, "band_gap_eV": 3.56, "band_gap_with_spin_orbit_eV": 3.52, "magnetic_order": "none"}, "notes_on_the_results": {"notes": ["The remaining notes are on the crystal's structure and ground state.", "The crystal lies 114 meV per atom above another structure of this formula, one built by analogy with a form of Nb₂O₅, in space group C2/c.", "Another structure of this formula, one from the Materials Project in space group C2/m, lies 101 meV per atom below the crystal."], "on_the_method": {"known_error": "In our tests on 35 oxides of early transition metals to which it gave over 4 eV, HSE06's gap was always wider than the measured one, mostly an edge of absorption, by 1.0 eV on average."}}, "run_times": {"this_property": ["HSE06 single point with band energies, 2 runs (14 atoms): 10 s (18 k-points, bands at 1 k-point) and 15 s (24 k-points, bands at 4 k-points) on 16 vCPUs (AMD EPYC).", "HSE06+SOC single point with band energies (14 atoms, 18 k-points, bands at 1 k-point): 70 s on 16 vCPUs (AMD EPYC).", "Together these used 25 vCPU-minutes."]}}